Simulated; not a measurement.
{"formula": "ZrBr2", "space_group": "R3m", "property": "relaxed structure and formation energy", "method": {"name": "r²SCAN+rVV10", "program": "dft", "known_error": "On layered crystals in our tests, it missed measured formation enthalpies by 0.08 eV per atom and volumes by 1.9% on average. Its competing phases and elements may have used any of our builds. Put on one zero, their energies agreed within 0.13 meV per atom in nine of ten, but about one magnetic run in fifty ended in another state."}, "notes": ["A learned potential took the relaxation's first steps, and DFT finished it. No distortion of lower symmetry was looked for, except any that an order of spins or orbitals brings, so the crystal may be unstable against one.", "The hull is built from a list of measured and predicted phases of these elements, in the same method. Most of those were relaxed by a learned potential and then loosely by DFT, which in a few left the potential's cell as it was.", "In our tests the cohesive energies of 22 transition metals missed by 0.4 eV per atom on average, and a compound carries its elements' errors in proportion.", "A label such as Br1 counts that element's sites, in the structure's order."], "caution": "Some of these results are doubtful; see the notes after them.", "structure": {"cell": {"a": 3.537, "c": 20.646}, "sites": [["Zr", "3a", 0, 0, 0], ["Br", "3a", 0, 0, 0.2448], ["Br", "3a", 0, 0, 0.4219]], "relaxed_in": "r²SCAN+rVV10", "before_relaxation": {"source": "a calculated one from the Alexandria database", "space_group": "R3m", "cell": {"a": 3.569, "c": 22.782}, "sites": [["Zr", "3a", 0, 0, 0], ["Br", "3a", 0, 0, 0.2527], ["Br", "3a", 0, 0, 0.4139]]}}, "values": {"formation_energy_eV_per_atom": -1.515, "energy_above_hull_meV_per_atom": 0, "cohesive_energy_eV_per_atom": 4.5, "band_gap_eV": 0.81, "gap_is_direct": false, "least_direct_gap_eV": 1.51, "density_g_per_cm3": 5.59, "volume_Å3_per_atom": 24.85, "magnetic_order": "none", "dimensions_of_bonding": 2, "is_polar": true, "nearest_neighbours_Å": {"Zr–Br": 2.74}, "neighbours": {"Zr": "6 Br at 2.74 Å and 6 Zr at 3.54 Å [ZrBr₆ trigonal prism]", "Br1": "3 Zr at 2.74 Å", "Br2": "3 Zr at 2.74 Å"}, "lowest_mixture_of_other_formulas": [{"formula": "ZrBr3", "space_group": "Pmmn", "share_of_atoms": 0.667, "formation_energy_eV_per_atom": -1.587}, {"formula": "ZrBr", "space_group": "R-3m", "share_of_atoms": 0.333, "formation_energy_eV_per_atom": -1.182, "structure_is_from": "the Materials Project"}], "energy_above_that_mixture_meV_per_atom": -64}, "measured": ["Measured on ZrBr2 (phase not stated): density 5 g/cm³.", "Measured on ZrBr2 (phase not stated): formation enthalpy -96.7 kcal/mol (298 K).", "Measured on ZrBr2 (phase not stated): formation enthalpy -418 kJ/mol.", "Measured on ZrBr2 (phase not stated): formation enthalpy -96.7 kcal/mol, or -1.4 eV/atom (298 K)."], "notes_on_the_results": {"notes": ["Through its 6 Br, Zr shares edges with 6 Zr.", "The strongest bonds, judged by their lengths, form layers, and the shortest contact between those is Br–Br at 3.82 Å.", "The formation energy is relative to ω-Zr (lower in r²SCAN+rVV10 than its usual form) and solid Br₂.", "Another structure of this formula, one built by analogy with a form of ZrI₂, in space group Pmn2_1, lies 13 meV per atom above the crystal.", "The relaxed crystal is itself among the listed phases, one from our own calculations.", "No moments survive from a start with parallel spins.", "The band gap is indirect, from a point near k = (0.34, 0.34, 0) to a point near k = (0.14, 0.14, 0). The least direct gap lies at a point near k = (0.13, 0.13, 0). Here k is in the reciprocal axes of the conventional cell.", "At its size, the gap in r²SCAN+rVV10 is typically 20 to 40% too narrow, by our tests, and can be under half the real one."]}, "run_times": {"relaxation_and_ground_state": ["The learned potential PET-MAD, first guess at the structure, which DFT may not use (3 atoms): 8 s on 4 vCPUs (AMD EPYC).", "r²SCAN+rVV10 single point, 2 runs (3 atoms): 7 s (196 k-points, spin-polarised) and 7 s (648 k-points) on 4 vCPUs (Intel Xeon).", "r²SCAN+rVV10 relaxation, 3 runs (3 atoms): from 8 s (256 k-points, 3 steps) to 10 s (196 k-points, 7 steps) on 4 vCPUs (Intel Xeon), summing to 27 s.", "r²SCAN+rVV10 single point with band energies, 2 runs (3 atoms, 432 k-points): 8 s (bands at 38 k-points) and 9 s (bands at 182 k-points) on 4 vCPUs (Intel Xeon).", "Together these used 4.4 vCPU-minutes."]}}